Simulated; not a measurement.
{"formula": "ZrTa3", "space_group": "Cmmm", "property": "optical response and colour of a metal", "method": {"name": "r²SCAN", "program": "dft", "known_error": "In our tests on 21 metals, its reflectance near 633 nm missed the measured one by 4 percentage points in the median, but by 19 to 28 in copper, TiN and AuAl₂, and in an earlier test by 38 in VN."}, "notes": ["The spectrum is that of independent particles, without local fields or spin–orbit coupling. The free electrons' damping isn't calculated, but taken as 0.1 eV. The transitions between bands are smeared by 0.1 eV, and their lifetimes, which would smooth peaks and dips, are left out.", "A reflectance is a flat surface's at normal incidence, and the colour is that of its mirror reflection in daylight. They and ε are means over polarisations. The film is free-standing and has that mean ε, and the sunlight is AM1.5G. The sphere is far smaller than the wavelength, and a value for a range is a mean over photon energy. The dip is the lowest clear local minimum from 390 to 750 nm, and its place is only rough.", "The lowest plasmon is taken as the first energy at which ε₁ rises through zero with an ε₂ under 2, or under 5 if that zero is sharp. The strongest peak of energy loss can lie far higher. Over 8 eV ε₁ often grazes zero, so the plasmon can be many eV wide, and another zero could have counted. Its energy hasn't been tested against measurement."], "structure": {"cell": {"a": 3.316, "b": 4.769, "c": 9.668}, "sites": [["Zr", "2a", 0, 0, 0], ["Ta", "2d", 0, 0, 0.5], ["Ta", "4l", 0, 0.5, 0.2649]], "relaxed_in": "r²SCAN", "starting_structure": "a calculated one from the Alexandria database"}, "values": {"unscreened_plasma_energy_of_free_electrons_eV": 6.47, "least_unscreened_plasma_energy_over_polarisations_eV": 5.34, "polarisation_of_plasmon_and_onset": "along a", "lowest_plasmon_eV": 9.19, "interband_onset_eV": null, "reflectance_percent": {"450 nm": 41, "550 nm": 40, "633 nm": 66, "650 nm": 70}, "permittivity_at_633_nm": {"ε1": -7.9, "ε2": 7.5}, "dip_in_reflectance": {"wavelength_nm": 520, "reflectance_percent": 38}, "interband_ε2": {"0.5 eV": 118, "0.75 eV": 55, "1 eV": 31, "1.25 eV": 19, "1.5 eV": 11, "2 eV": 6.9, "3 eV": 14, "5 eV": 15}, "plasmonic_quality_−ε1/ε2_at_633_nm": 1.1, "colour_CIELAB": {"L*": 73, "a*": 16, "b*": 5, "C*": 17}, "sunlight_absorbed_by_an_opaque_piece_percent": 31, "daylight_through_a_10_nm_film_percent": 45, "width_of_hyperbolic_range_eV": 0.0, "absorption_of_a_small_sphere_in_water_um2_per_um3": {"400 to 700 nm": 20, "700 to 1350 nm": 2.8}, "mean_interband_ε2_from_800_to_2500_nm": 39}, "ground_state": {"method": "r²SCAN", "program": "dft", "energy_above_hull_meV_per_atom": 106, "magnetic_order": "none"}, "notes_on_the_results": {"notes": ["The free electrons' plasma energy is 6.47 eV (7.7 along a, 6.1 along b and 5.3 along c). The plasmon is given for light polarised along a, where the crystal conducts best. That polarisation's ε₁ first rises through zero at 2.30 eV, but with an ε₂ of 9.2 that is too damped to count as a plasmon. The lowest zero that is sharp, or has little loss, is the plasmon at 9.19 eV.", "Up to 8 eV, the mean ε₂ of the transitions between bands has local peaks of 15 at 3.2 eV and 19 at 5.4 eV. For light polarised along a, the ε₂ of the transitions between bands is already over 1 at 0.3 eV, the lowest energy that is looked at, so no onset is given. A clear window, in which it stays under 1 just above the plasmon, is looked for only where the plasmon lies under 5 eV.", "At 633 nm, depending on the polarisation, it reflects 63% along a, 66% along b and 69% along c, a contrast of 6 points.", "Between 0.5 and 5 eV, a small sphere of it in water absorbs with its most prominent peak at 2.12 eV, where its cross-section for each volume is 31 μm² per μm³ and ε is −3.8 + 6.9i for the polarisation that absorbs most. The sphere's plasmon needs ε₁ near −3.5 and a small ε₂.", "From 5.26 eV to 5.33 eV, ε₁ is negative for one polarisation and positive for another. But to count as hyperbolic it has to be larger in size than ε₂ in both, and no such range is 0.05 eV wide. Within that stretch it comes nearest at 5.30 eV, where ε is 1.2 + 20i along a, −0.05 + 18i along b and −0.94 + 18i along c."]}, "run_times": {"this_property": ["r²SCAN single point with independent-particle optics (4 atoms, 810 k-points, 71 bands, k·p interpolation between the k-points): 53 s on 4 vCPUs (AMD EPYC)."]}}